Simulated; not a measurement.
{"formula": "Mg4In5Bi", "space_group": "Pmmm", "property": "Bader charges", "method": {"name": "r²SCAN, with Bader's analysis of the density", "program": "our DFT code", "known_error": "In our tests on over 100 crystals, our DFT code's and VASP's mean charges of an element differed by 0.01 e in the median, and by about 0.3 e at most, in perchlorates, where our DFT code's match a calculation with all the electrons."}, "notes": ["Sites are numbered by element in the order of the structure's list, and are given only where an element's atoms differ by 0.05 e or more.", "A Bader charge is not an oxidation state: in a salt it's usually smaller, and in an alloy it also counts how the atoms share the space.", "Our own script averages the atoms' charges, and gives any maximum of the density on a bond between two like atoms of a non-metal or metalloid to those atoms.", "Electrons between the atoms, as in an electride, count as an atom's unless the density has a maximum there.", "The values leave out spin–orbit coupling."], "structure": {"cell": {"a": 3.282, "b": 4.444, "c": 16.679}, "sites": [["Mg", "2q", 0, 0, 0.0955], ["Mg", "2q", 0, 0, 0.2877], ["In", "1f", 0.5, 0.5, 0], ["In", "2t", 0.5, 0.5, 0.1921], ["In", "2t", 0.5, 0.5, 0.3842], ["Bi", "1c", 0, 0, 0.5]], "relaxed_in": "r²SCAN", "starting_structure": "a calculated one from the Alexandria database"}, "values": {"mean_charges_e": {"Mg": 1.37, "In": -1.05, "Bi": -0.24}, "charges_of_unlike_sites_e": {"In1": -1.41, "In2": -1.36, "In3": -0.56}, "mean_basin_volumes_Å3": {"Mg": 9.0, "In": 35.1, "Bi": 31.6}}, "ground_state": {"method": "r²SCAN", "program": "our DFT code", "energy_above_hull_meV_per_atom": 99, "magnetic_order": "none"}, "run_times": {"this_property": ["Our DFT code, r²SCAN single point with Bader charges (10 atoms, 352 k-points): 28 s on 4 vCPUs (AMD EPYC)."]}}